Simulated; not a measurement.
{"formula": "SiO2", "space_group": "Cmc2_1", "property": "piezoelectric response", "method": {"name": "r²SCAN, from the Berry phases and stresses of strained cells, the Born charges and the vibrations at Γ, at 0 K", "program": "dft", "known_error": "In our tests of r²SCAN on three crystals like wurtzite, d₃₃ was 2 to 20% from the measured one, and a soft crystal's coefficients, or those whose electrons' and atoms' parts largely cancel, can be much further off."}, "notes": ["The coefficients are the independent ones of one domain, in Voigt's notation, with x along a and y in the plane of a and b. e is for a held strain, and d for a free crystal. Both change sign in the inverted crystal.", "The remaining notes are on the crystal's structure and ground state.", "The gap in r²SCAN is typically 20 to 30% too narrow, by our tests."], "caution": "Some of these results are doubtful; see the notes after them.", "structure": {"cell": {"a": 14.031, "b": 17.374, "c": 5.054}, "sites": [["Si", "4a", 0, 0.1218, 0], ["Si", "4a", 0, 0.2262, 0.5], ["Si", "8b", 0.2043, 0.0487, 0.0664], ["Si", "8b", 0.2061, 0.2887, 0.5673], ["O", "4a", 0, 0.1535, 0.6996], ["O", "4a", 0, 0.1945, 0.1996], ["O", "8b", 0.0925, 0.279, 0.5477], ["O", "8b", 0.0924, 0.0692, 0.0478], ["O", "8b", 0.2288, 0.0193, 0.3607], ["O", "8b", 0.2322, 0.3767, 0.4992], ["O", "8b", 0.2414, 0.2688, 0.8633]], "relaxed_in": "r²SCAN", "starting_structure": "a calculated one from the Materials Project"}, "values": {"largest_longitudinal_e_C_per_m2": null, "largest_longitudinal_d_pC_per_N": null, "largest_shear_d_pC_per_N": null, "size_of_hydrostatic_d_pC_per_N": null, "largest_longitudinal_g_mV_m_per_N": null, "largest_thickness_coupling_k2_percent": null, "largest_shear_thickness_coupling_k2_percent": null, "largest_clamped_film_e31f_C_per_m2": null, "largest_harvesting_figure_GPa": null, "e_C_per_m2": null, "d_pC_per_N": null}, "ground_state": {"method": "r²SCAN", "program": "dft", "energy_above_hull_meV_per_atom": 13, "magnetic_order": "none"}, "notes_on_the_results": {"notes": ["No reliable coefficients were found. With the atoms free, the lowest eigenvalue of the elastic constants, which counts a shear's constant twice, is −6566.0 GPa. That rests on the vibration at 2 cm⁻¹, a small error in which would change it greatly, so the calculation can't tell whether the crystal is mechanically stable. The lowest eigenvalue belongs to the strain ε₆, with x along a and y in the plane of a and b. What the strained cells gave in r²SCAN follows. Those numbers are for a cell that is held in this shape, and don't count as results. Elastic constants, with the atoms free and no field: C₁₁ = 109, C₁₂ = 24.9, C₁₃ = 3.5, C₂₂ = 71.0, C₂₃ = −9.5, C₃₃ = 58.7, C₄₄ = 43.4, C₅₅ = 16.2 and C₆₆ = −3283 GPa. Piezoelectric stress coefficients, with x along a and y in the plane of a and b: e₁₅ = −0.02, e₂₄ = −0.07, e₃₁ = −0.06, e₃₂ = −0.09 and e₃₃ = 0.07 C/m².", "The lowest vibration at Γ, at 2 cm⁻¹, is too near zero to tell whether the crystal would distort.", "The remaining notes are on the crystal's structure and ground state.", "The crystal lies 13 meV per atom above another structure of this formula, a measured one (COD 9005017) in space group P3_221."]}, "run_times": {"this_property": ["r²SCAN DFPT Γ-point phonons, permittivity and Born charges with their ground state (36 atoms, 16 k-points, further k-points of its own for the field's response): 57 s on 16 vCPUs (AMD EPYC).", "r²SCAN single point with Berry-phase polarisation, 7 runs (36 atoms, 45 k-points): 9 to 30 s each on 16 vCPUs, summing to 1.8 min.", "Together these used 45 vCPU-minutes."]}}